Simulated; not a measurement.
{"material": "amorphous Si₉₂Al₈ oxynitride with 75% N", "family": "silicate glasses and oxynitrides", "design": {"base": "Si", "second": "Al", "second_percent": 8, "third": null, "third_percent": 0, "fourth": null, "fourth_percent": 0, "nitrogen": 75}, "nominal_atomic_percent": {"Al": 3.3, "N": 44.08, "O": 14.69, "Si": 37.93}, "method": "The learned potential PET-MAD-S 1.6 cooled 6 melts of about 103 atoms (starting temperature 3900 to 4200 K) at 85 to 93 K/ps, with its pressure corrected to DFT's, to 45% of their starting temperature, and then to 300 K in a few ps. r²SCAN+rVV10 then relaxed each glass's atoms and volume at 0 K. Springs kept the hot anions from pairing. So fast a quench leaves more disorder than a real glass has, and the composition may really crystallise or unmix. VASP then calculated the cells in r²SCAN+rVV10 at one k-point, without spin. A cell counts as relaxed if no force is over 0.15 eV/Å. A learned potential proposes how the ions follow a strain or a field, and directions in which it slides are pinned. That can leave one cell's modulus a fifth too high. The moduli are Voigt's averages, an upper bound. Neighbours are counted within 1.32 times the cation's usual distance to its three nearest anions, and their means are over the cations. The mean bond length averages each kind of bond's median. The formation energy is from the elements' crystals and molecules, whose runs had their own cutoff and k-meshes, with no correction. The electrons' responses are plain r²SCAN's. The spectrum is of independent electrons on a finer mesh, with the empty bands raised by HSE06's shift. Tauc's line is fitted where α is 30,000 to 200,000 per cm, and no gap is given where it ends well below the cells' lowest transitions. The index is at 633 nm, from ε∞ in a finite field, with that spectrum's dispersion.", "check_against_measurements": {"summary": "Against measurements on dense films and bulk glasses of oxides and oxynitrides, this method's mean error, and its root-mean-square error in a change, were: density 1% low and 5% (45 cases); Young's modulus 18% low and 21% (29 cases); index 1% high and 3% (34 cases); dielectric constant κ 3% low and 37% (76 cases); Tauc gap 13% low and 23% (31 cases, and 1 with no value). Over amorphous materials of all sorts, they were 1% high and 2% for 50 bond lengths, and 1% high and 13% for 53 coordination numbers. No formation energy or thermal conductivity was compared.", "properties": {"density": {"bar": "met", "least_change_taken_as_resolved": "12%"}, "Young's modulus": {"bar": "missed, with an error in a change of 21% (23% among films), against a bar of 11% and 64% for predicting no change", "least_change_taken_as_resolved": "26%"}, "refractive index": {"bar": "missed, with an error in a change of 4.1% among films, against a bar of 3.5% and 19% for predicting no change", "least_change_taken_as_resolved": "7%"}, "dielectric constant κ": {"bar": "missed, with an error in a change of 37% (45% among films), against a bar of 15% and 90% for predicting no change", "least_change_taken_as_resolved": "45%"}, "Tauc gap": {"bar": "missed, with an error in a change of 23%, against a bar of 9% and 39% for predicting no change", "least_change_taken_as_resolved": "26%"}, "mean bond length": {"bar": "missed, with an error in a change of 2.7% among films, against a bar of 2% and 22% for predicting no change", "least_change_taken_as_resolved": "4%"}, "mean coordination number": {"bar": "missed, with an error in a change of 13% (15% among films), against a bar of 10% and 69% for predicting no change", "least_change_taken_as_resolved": "17%"}}}, "density_g_per_cm3": {"mean": 2.955, "standard_error": 0.03, "cells": 6}, "youngs_modulus_gpa": {"mean": 212.892, "standard_error": 7.032, "cells": 6}, "refractive_index": {"mean": 1.92, "standard_error": 0.009, "cells": 4}, "static_dielectric_constant": {"mean": 7.732, "standard_error": 0.207, "cells": 4}, "tauc_gap_ev": {"mean": 4.919, "standard_error": 0.135, "cells": 4}, "mean_coordination": {"mean": 4.02, "standard_error": 0.022, "cells": 6}, "mean_bond_length_angstrom": {"mean": 1.731, "standard_error": 0.002, "cells": 6}, "formation_energy_ev_per_atom": {"mean": -1.493, "standard_error": 0.009, "cells": 6}, "reuss_lower_bound_on_youngs_modulus_gpa": 198.739, "neighbours": {"Al": {"N": {"number": 3.2, "median_distance_angstrom": 1.883}, "O": {"number": 1.0, "median_distance_angstrom": 1.863}}, "N": {"Al": {"number": 0.235, "median_distance_angstrom": 1.883}, "Si": {"number": 2.801, "median_distance_angstrom": 1.735}}, "O": {"Al": {"number": 0.222, "median_distance_angstrom": 1.863}, "Si": {"number": 1.944, "median_distance_angstrom": 1.641}}, "Si": {"N": {"number": 3.256, "median_distance_angstrom": 1.735}, "O": {"number": 0.748, "median_distance_angstrom": 1.641}}}, "spectrum": {"note": "Near and below the gap it includes the defect states that so fast a quench leaves.", "photon_energy_ev": [3.9, 4.4, 4.9, 5.4, 5.9, 6.4, 6.9, 7.4, 7.9], "epsilon_2": [0.009, 0.022, 0.055, 0.152, 0.394, 0.705, 1.206, 1.749, 2.341]}, "notes_on_the_results": {"remarks": ["HSE06's highest filled and lowest empty levels at Γ, which may be a defect's, lie 4.60, 4.70, 4.47, 3.54 eV apart in the cells. It puts the six levels on each side of the gap 0.94 eV further apart, on average, than r²SCAN does.", "Tauc's line is fitted to the cells' mean r²SCAN spectrum of independent electrons, raised by that much, where α is 30,000 to 200,000 cm⁻¹. α first reaches 10,000 cm⁻¹ at 5.15 eV and 100,000 cm⁻¹ at 6.40 eV.", "The cells' own indices are 1.937, 1.932, 1.901, 1.910, and those cells' mean density is 2.944 g/cm³."]}, "run_times": ["melt and quench on the learned potential PET-MAD-S 1.6 (with VASP's single points, to correct its pressure), 6 runs (102 to 104 atoms): 3,690 to 4,041 s each on 4 vCPUs (Intel Xeon).", "r²SCAN+rVV10 relaxation in VASP, 6 runs (102 to 104 atoms): 259 to 1,552 s each on 16 vCPUs (AMD EPYC, Intel Xeon).", "r²SCAN response to a field in VASP, 4 runs (102 to 104 atoms): 747 to 989 s each on 16 vCPUs (AMD EPYC, Intel Xeon).", "r²SCAN+rVV10 force constants in VASP, 4 runs (102 to 104 atoms): 469 to 627 s each on 16 vCPUs (AMD EPYC).", "r²SCAN+rVV10 elastic constants in VASP, 6 runs (102 to 104 atoms): 519 to 947 s each on 16 vCPUs (AMD EPYC, Intel Xeon).", "HSE06 levels in VASP, 4 runs (102 to 104 atoms): 75 to 125 s each on 16 vCPUs (AMD EPYC, Intel Xeon).", "r²SCAN optical spectrum in VASP, 4 runs (102 to 104 atoms): 417 to 841 s each on 16 vCPUs (AMD EPYC)."]}